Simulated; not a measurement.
{"formula": "FePd4Au5", "space_group": "C2/m", "property": "plasma frequency and Fermi velocity", "method": {"name": "r²SCAN", "program": "The DFT code and BoltzTraP2 26.3.1", "known_error": "In our tests on 28 metals, its plasma frequencies missed the measured ones by 13% in the median and were mostly too high, most of all in the magnets Fe and FeSn, at 1.7 and 2.6 times the measured."}, "notes": ["BoltzTraP2 interpolated the bands from 2770 irreducible k-points. The sums over the Fermi surface are at 300 K, without spin–orbit coupling. The plasma frequency is Drude's, unscreened. All electrons are taken to have one mean free path λ, which isn't calculated. Correlations that make electrons heavier are left out.", "These are the figures of the magnetic order that is given, and can change much with that order.", "The remaining notes are on the crystal's structure and ground state.", "r²SCAN puts the magnetic metals Cr, Fe and Co too low in energy beside many of their compounds, so one that has been made can seem unstable, most of all where that element is among its competing phases.", "r²SCAN can give a metal moments that are too large, or that the real one lacks, and can choose the wrong order."], "structure": {"cell": {"a": 14.689, "b": 2.839, "c": 8.011, "beta": 106.57}, "sites": [["Fe", "2a", 0, 0, 0], ["Pd", "4i", 0.1982, 0, 0.0993], ["Pd", "4i", 0.4038, 0, 0.7173], ["Au", "2c", 0, 0, 0.5], ["Au", "4i", 0.201, 0, 0.6011], ["Au", "4i", 0.4011, 0, 0.1882]], "relaxed_in": "r²SCAN", "starting_structure": "a calculated one from the Alexandria database"}, "values": {"plasma_frequency_eV": 5.35, "rms_fermi_velocity_1e5_m_per_s": 5.69, "resistivity_times_mean_free_path_1e-16_ohm_m2": 11.3, "lowest_plasma_frequency_eV": 4.63, "highest_plasma_frequency_eV": 6.27, "resistivity_times_mean_free_path_along_best_axis_1e-16_ohm_m2": 7.41, "resistivity_times_mean_free_path_along_worst_axis_1e-16_ohm_m2": 16.7, "spin_polarisation_of_current_percent": 43}, "ground_state": {"method": "r²SCAN", "program": "dft", "energy_above_hull_meV_per_atom": 52, "magnetic_order": "ferromagnetic"}, "notes_on_the_results": {"notes": ["The plasma frequency is 6.27 eV along b, 5.01 at 3° from the normal to the ab plane and 4.63 at 3° from a, with a root mean square of 5.35.", "The resistivity times λ is 7.41 × 10⁻¹⁶ Ω m² along b, 14.3 at 6° from c and 16.7 at 6° from the normal to the bc plane, with a harmonic mean of 11.3.", "The mean plasma frequency is 4.53 eV for the majority spin and 2.85 eV for the minority spin, which add in squares. In these sums the two spins have 0.16 and 0.38 states per eV and atom, with root-mean-square velocities of 8.96 and 3.60 × 10⁵ m/s. With one relaxation time, the current's spin polarisation is 43%, in favour of the majority spin."]}, "run_times": {"this_property": ["r²SCAN single point with band energies, 16 runs (10 atoms, 648 k-points, spin-polarised): from 39 s (bands at 336 k-points) to 2.0 min (bands at 346 k-points) on 16 vCPUs, summing to 15 min.", "BoltzTraP2, band interpolation and Boltzmann transport, 4 runs (10 atoms, 20 bands): from 28 s (1,006 irreducible k-points) to 61 s (2,770 irreducible k-points) on 4 vCPUs (Intel Xeon), summing to 2.9 min.", "Together these used 4.2 vCPU-hours."]}}